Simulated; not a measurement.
{"formula": "Li2HfO3", "space_group": "C2/c", "property": "point defect", "of": {"defect": "interstitial Hf"}, "method": {"name": "r²SCAN supercell at one k-point, searched from several starting structures in PBEsol, corrected for its size, and set against HSE06's band edges", "program": "VASP 6.6.1, with our DFT code for the band edges and the permittivity, and pydefect 0.10.1 for the correction"}, "notes": ["Charges from +4 to −4 were calculated, in a supercell of 96 atoms whose images lie 10.7 Å apart. There, at one mean-value k-point, away from Γ, VASP relaxed 20 defect structures with PBEsol, and then, with r²SCAN, the best at each charge that the defect held. A relaxation stops, often at its first step in the second functional, once it is predicted to gain under 4 meV more in the first or 8 meV in the second, and that gain is counted. One that runs out of steps may have up to 50 meV left. The size correction (after Kumagai and Oba) uses a static permittivity of 19 to 47 by axis.", "The remaining notes are on the crystal's structure and ground state.", "The gap in r²SCAN is typically 20 to 30% too narrow, by our tests."], "caution": "Some of these results are doubtful; see the notes after them.", "values": {"host_band_gap_eV": 6.02, "stable_charges": [4, 2, 0, -1, -2], "further_charges_may_be_stable": true, "transition_levels": [{"charges": "+4/+2", "above_valence_band_eV": 4.74, "below_conduction_band_eV": 1.28}, {"charges": "+2/0", "above_valence_band_eV": 5.26, "below_conduction_band_eV": 0.76}, {"charges": "0/-1", "above_valence_band_eV": 5.66, "below_conduction_band_eV": 0.36}, {"charges": "-1/-2", "above_valence_band_eV": 5.73, "below_conduction_band_eV": 0.29}], "formation_energy_with_fermi_level_at_valence_band_top_eV": {"+4": -14.71, "+3": -9.96, "+2": -5.23, "+1": 0.07, "0": 5.29, "-1": 10.94, "-2": 16.68, "-3": 22.89, "-4": 28.93}, "formation_energy_with_fermi_level_in_mid_gap_eV": -2.67, "growth_for_these_energies": {"favours_the_defect": "most", "chemical_potentials_from_elements_at_0_K_eV": {"Hf": -0.03}, "in_equilibrium_with": ["solid Li₆Hf₂O₇ from the Materials Project", "solid Hf₆O (structure by analogy)"]}, "opposite_growth": {"chemical_potentials_from_elements_at_0_K_eV": {"Hf": -9.62}, "in_equilibrium_with": ["O₂ gas at 1000 K and 1 bar", "solid Li₆Hf₂O₇ from the Materials Project"], "adds_to_formation_energy_eV": 9.6}, "unpaired_electrons": {"+4": 0, "+2": 0, "0": 0, "-1": 1, "-2": 0}, "capture_of_a_carrier": {"charge_before": 2, "captures": "hole", "zero_phonon_line_eV": 4.73, "relaxation_energy_eV": 0.92, "mean_phonon_energy_meV": 63, "huang_rhys_factor": 14.5, "classical_barrier_to_nonradiative_capture_eV": 3.97, "emission_peak_if_radiative_eV": 3.81, "emission_width_at_300_K_eV": 0.62}}, "structure": {"cell": {"a": 5.363, "b": 8.967, "c": 5.359, "beta": 112.29}, "sites": [["Li", "4e", 0, 0.2407, 0.25], ["Li", "4e", 0, 0.9249, 0.25], ["Hf", "4e", 0, 0.5913, 0.25], ["O", "4c", 0.25, 0.25, 0], ["O", "8f", 0.2298, 0.4243, 0.5135]], "relaxed_in": "r²SCAN", "starting_structure": "a calculated one from the Materials Cloud three-dimensional crystals database, as copied in the data set Massive Atomic Diversity"}, "ground_state": {"method": "r²SCAN", "program": "our DFT code", "energy_above_hull_meV_per_atom": 0, "magnetic_order": "none"}, "notes_on_the_results": {"notes": ["Aligned by the mean electrostatic potential, HSE06's valence-band top lies 0.75 eV below r²SCAN's, and its conduction-band bottom 0.30 eV above r²SCAN's, whose gap is 4.97 eV with the supercell's settings. These values leave out spin–orbit coupling, which narrows the ground state's gap by 0.02 eV. Unless it is said below, a deep level stays put while those edges move, so its depth changes by that edge's shift.", "The level (+4/+2) takes more than one electron at once, but there the charge +3 lies 0.01 eV higher, so near that a negative U isn't shown. The level (+2/0) takes more than one electron at once, but there the charge +1 lies 0.04 eV higher, so near that a negative U isn't shown.", "At a charge of +4, it has 6 O at 2.03 to 2.17 Å, and one Li atom has moved 2.7 Å away from it. At a charge of +2, it has 6 O at 2.16 to 2.22 Å, and one Li atom has moved 2.7 Å away from it. At a charge of 0, it has 6 O at 2.14 to 2.40 Å, and one Li atom has moved 2.7 Å away from it. At a charge of −1, with one unpaired electron and 59% of the atoms' spin on two Hf, it has 6 O at 2.24 to 2.36 Å, and one Li atom has moved 2.7 Å away from it. At a charge of −2, it has 6 O at 2.27 to 2.38 Å and 1 Li at 2.75 Å, and one Li atom has moved 2.7 Å away from it.", "At a charge of −4 it or the atoms near it can rearrange, but the best such structure that was found misses being stable by 0.22 eV where it comes nearest: it has 5 O at 2.28 to 2.36 Å, and one Li atom has moved 2.9 Å away from it.", "From its element at 0 K, whatever else that would form, it costs 0.03 eV less.", "At a charge of +2 the defect can capture a hole from the valence-band top, which frees 4.73 eV. The atoms then move, by 2.2 amu^½ Å in mass-weighted distance, and give 0.92 eV to phonons, so the emission peaks at 3.81 eV. Of that relaxation, 0.40 eV is the correction for the cell's size, mostly for the ions' polarisation beyond it. The motion and its forces are only those within the cell. By the forces that set off that motion, the phonons' mean energy is 63 meV, and so the Huang–Rhys factor is 15. That makes the band 0.57 eV wide at half its height in the cold, and 0.62 eV at 300 K. The two states' parabolas cross 4.0 eV up, which is the classical barrier to capture without light. Any error in HSE06's gap passes into these energies. This capture is at the level (+3/+2), 4.73 eV above the valence-band top and 1.29 eV below the conduction-band bottom. That isn't among the levels above, since the state at a charge of +3 misses being stable by 0.01 eV where it comes nearest. In that state, with one unpaired electron and 74% of the atoms' spin on two Hf, it has 6 O at 2.12 to 2.17 Å, and one Li atom has moved 2.7 Å away from it. Stiff modes rule the phonons' mean energy, so the Huang–Rhys factor is a lower bound. The hole is taken from its band's edge, though by this method it first traps itself in this crystal, by 0.77 eV, which would lower the zero-phonon line by as much. In our tests in GaN, this method's emission peaks were 0.15 to 0.9 eV too low.", "Where Hf has a partly filled d or f shell, its levels are less sure, since r²SCAN misplaces such a shell. That near the conduction-band bottom, and at so high a charge, (−1/−2) may not lie in the gap at all, given the error of the correction for the cell's size.", "O₂ is taken as no richer than at 1000 K and 1 bar, and all else is at 0 K. With the Fermi level less than 3.68 eV above the valence-band top its energy is below zero, so it would form until it had pushed the Fermi level back.", "At a charge of −3, where it isn't stable, the last carriers may be the band's own, which only so small a cell holds near the defect. The size correction reaches 1.9 eV, so the energy at a charge of +4 is less sure. The level (−1/−2) lies inside r²SCAN's own conduction band, and would leave the gap if it moved with that edge to HSE06's. By this method, the last electron at a charge of −1 and −2 is bound hardly more deeply, if at all, than one that traps itself in the perfect crystal, which gains 0.32 eV with its self-interaction avoided. So it may belong or pass to the host, and those charges may not be stable. The charge −1 is stable by only 0.04 eV, which is within this method's error, so it may not be stable at all. Each charge's spin was chosen at a k-point that splits degenerate levels, and in PBEsol unless another came close there, so a higher one may be the true one. Only its likeliest places were calculated, so a lower one may have been missed. At a charge of +4, +2, 0, −1 and −2 it has pushed one Li so far that it may have taken that atom's site, and left that atom as the interstitial. The two may then cost less apart. Only the nearest neighbours are listed, so longer bonds may be left out. HSE06 often makes so wide a gap too narrow, by a few tenths of an eV or, in the widest, by over 2 eV, so levels may lie further from one edge or both than is given, and one just inside the true gap may be missed. The edges' error also passes into the formation energies of charged states, and of those with a shallow or localised carrier."], "on_the_method": {"known_error": "This sort of defect wasn't checked systematically, but donors' levels deeper than 0.1 eV were 0.4 eV from measured ones on average, and anion vacancies' 0.6 eV; formation energies were 0.5 eV off for Schottky and Frenkel pairs, nearly all in halides, and a like calculation of neutral oxygen vacancies was 0.8 eV off."}}, "run_times": {"this_property": ["Our DFT code, r²SCAN single point (12 atoms, 84 k-points): 6 s on 4 vCPUs (Intel Xeon 6975P-C).", "Our DFT code, HSE06 single point with band energies (12 atoms, 60 k-points, bands at 3 k-points): 42 s on 16 vCPUs (Intel Xeon).", "Our DFT code, r²SCAN single point with band energies (12 atoms, 180 k-points, bands at 4 k-points): 26 s on 4 vCPUs (Intel Xeon 6975P-C).", "Our DFT code, r²SCAN DFPT Γ-point phonons, permittivity and Born charges with their ground state (12 atoms, 84 k-points, further k-points of its own for the field's response): 33 s on 4 vCPUs (AMD EPYC 9R45).", "pydefect, finite-size charge corrections, 30 runs: 2 to 5 s each on 4 vCPUs (AMD EPYC), summing to 89 s.", "Its runs, timed or not, include those on the perfect crystal, and any on an element, but not those behind its hull of competing phases."]}}